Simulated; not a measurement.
{"material": "amorphous SiO₂/largely crystalline HfO₂ with an oxide layer of 75% Ga and 25% Be", "family": "dipole layers between amorphous silica and largely crystalline hafnia", "design": {"dopant": "Be", "codopant": "Ga", "share": 75}, "added_cations_1e14_per_cm2": {"Be": 1.81, "Ga": 5.44}, "method": "Learned potentials made this structure. NEP89 quenched the two films, and PET-MAD relaxed them, and then, with every mass set to 25 u, melted the middle of the stack at 5000 K, held it at 3200 K for 4.5 ps, cooled it to 1400 K in 9 ps and then to 100 K, and relaxed it. r²SCAN at 500 eV (PAW, Γ point, dipole correction) then relaxed it for up to 12 steps, towards 0.12 eV/Å. Atoms tagged 0 stayed where the potentials put them, and those tagged 2 moved as one body. The undoped stacks' and crystalline oxides' values were calculated beforehand in the DFT code, with the same PAW files. A threshold shift is the vacuum step of a blank, which is the same stack with a layer of HfO₂, less this stack's.", "check_against_measurements": "This method missed its check: for six elements, differences between mean shifts were 0.32 V off, where 0.25 was allowed and predicting no change gives 0.44. That supports a large change's direction, and not its size. The other quantities are unchecked. No measured shift was compared for Be. No measured shift was compared for Ga.", "limits": "There is no silicon channel, gate metal or fixed charge, and the layer was put at the interface by hand. The potentials have no explicit long-range electrostatics. PET-MAD's energies favour large dipoles more than r²SCAN's do, so it probably exaggerates differences between layers. The slab's free faces can set its gap. The melt's height is fixed by an assumed volume for each oxide, which the added thickness mostly repeats.", "note": "This is one small glass. Its step scatters from glass to glass by 0.6 to 1.2 V, depending on the layer, so only the mean of many is a prediction. A state's shares are as the DFT code divides it among the atoms, and another division would give other shares.", "zero_of_the_shifts": "The blank only adds HfO₂ to HfO₂, which should shift nothing, yet its vacuum step lies 0.26 ± 0.05 V from that of the stack with no layer, for an unknown cause. So the zero of these shifts is unsure by about that much, and those from the blank were mostly more negative than the measured ones.", "threshold_shift_of_all_cells_V": {"mean": 0.163, "standard_error": 0.08, "cells": 128, "mean_from_the_stack_with_no_layer": 0.428}, "r2SCAN": {"vacuum_step_hafnia_less_silica_eV": -2.807, "slab_gap_eV": 3.536, "highest_filled_state_shares": {"O": 0.97, "Si": 0.03, "Hf": 0.0, "Ga": 0.0, "Be": 0.0}, "lowest_empty_state_shares": {"O": 0.42, "Si": 0.0, "Hf": 0.52, "Ga": 0.06, "Be": 0.0}, "threshold_shift_V": 1.469, "largest_force_left_eV_per_angstrom": 0.08, "dopants": {"Be": {"effective_coordination_number": 2.88, "oxygen_bond_angstrom": 1.534, "share_of_its_oxygens_on_Si": 0.6, "share_of_its_oxygens_on_Hf": 0.4}, "Ga": {"effective_coordination_number": 3.71, "oxygen_bond_angstrom": 1.839, "share_of_its_oxygens_on_Si": 0.33, "share_of_its_oxygens_on_Hf": 0.67}}, "Si_O_Si_bridges": 42, "oxygens_on_one_Si": 12, "O_O_bonds": 0}, "structure_from_the_learned_potentials": {"cell_angstrom": [10.5, 10.5, 29.0], "elements": "O Si O O O O Si O O O Si O O O Si O O Si O Si O Si O O O Si O Si Si O Si Si O O O O Si O O O O O Si O O O O O Si Si Si Si O O O O O O O O Si O O Si Si Si O O Si O Si O Hf O O O Hf Hf Hf O O O Hf Hf O O O Hf Hf O O Hf O O O O Hf O O Hf Hf Hf O O O O O O Hf O Hf O O O O O Hf O Hf Hf O Hf O Hf O O O O O O Hf O Hf O O O O O Hf Hf O O O O O Ga O O O O Ga Ga O Be Ga Ga O Be Ga O O O O", "tags": "1010111101100101101110101000101111011100001000010010101001000001011011002222222111221221121211111221122211222111212121212121212122112212121112111111111111111111111", "positions_angstrom": [[8.411, 0.891, 14.256], [9.276, 6.598, 9.104], [2.26, 9.335, 11.357], [2.996, 5.014, 5.387], [9.496, 0.247, 10.018], [4.834, 8.62, 11.344], [0.174, 4.219, 13.335], [0.181, 9.937, 12.634], [1.563, 6.036, 7.118], [9.048, 6.194, 10.67], [1.26, 8.714, 12.523], [9.256, 2.443, 7.671], [2.486, 1.594, 9.111], [6.609, 9.827, 13.071], [8.118, 1.306, 7.56], [7.171, 9.491, 10.566], [3.786, 5.576, 12.314], [5.619, 5.34, 8.658], [4.311, 0.612, 11.496], [3.753, 9.725, 10.843], [9.972, 2.753, 13.464], [3.418, 9.474, 7.641], [4.542, 3.133, 11.96], [8.483, 7.932, 8.585], [5.916, 1.722, 13.529], [4.455, 5.193, 6.089], [5.246, 6.572, 5.727], [1.819, 4.564, 6.454], [7.213, 0.82, 13.151], [4.248, 5.209, 7.747], [4.473, 1.711, 12.695], [1.752, 2.855, 9.915], [10.089, 6.074, 16.327], [0.595, 4.682, 11.795], [0.328, 7.123, 9.05], [6.813, 7.39, 12.496], [6.373, 8.804, 11.826], [2.841, 4.004, 10.248], [0.644, 3.569, 8.958], [4.739, 2.2, 7.804], [10.146, 8.079, 6.676], [4.772, 8.794, 7.065], [10.143, 6.049, 11.88], [6.522, 4.073, 8.138], [7.016, 1.912, 6.526], [3.622, 9.763, 9.243], [6.17, 6.789, 8.185], [7.751, 1.275, 11.677], [5.922, 2.996, 7.047], [5.887, 7.631, 6.812], [7.91, 0.434, 10.278], [8.675, 8.676, 7.16], [1.359, 4.182, 14.436], [8.685, 10.321, 7.208], [1.152, 2.082, 11.203], [0.257, 4.085, 6.351], [2.465, 3.141, 6.975], [2.034, 8.369, 13.866], [2.119, 8.528, 7.494], [7.323, 1.287, 8.975], [10.026, 3.853, 7.804], [3.101, 0.407, 6.908], [5.366, 3.873, 5.787], [6.533, 6.854, 14.025], [0.922, 7.451, 7.557], [9.827, 1.631, 14.636], [9.605, 5.514, 13.369], [9.201, 5.213, 8.205], [4.073, 4.489, 11.191], [5.238, 5.124, 10.201], [3.167, 1.871, 7.656], [7.318, 8.254, 6.322], [9.573, 2.517, 22.084], [8.218, 9.521, 23.544], [2.967, 6.017, 23.554], [8.217, 6.017, 23.546], [9.586, 6.016, 22.077], [6.916, 4.265, 23.183], [9.585, 9.518, 22.075], [9.318, 6.074, 19.912], [4.036, 9.543, 20.0], [9.314, 9.48, 19.963], [1.671, 7.767, 23.184], [6.922, 7.768, 23.175], [1.655, 6.071, 19.028], [8.159, 0.781, 21.594], [5.768, 2.519, 23.612], [0.066, 2.538, 18.146], [8.105, 7.684, 19.416], [2.909, 4.26, 21.603], [1.435, 3.939, 17.539], [1.663, 0.769, 23.191], [8.97, 3.899, 17.878], [1.564, 9.571, 19.827], [6.708, 6.197, 20.044], [1.571, 8.219, 17.725], [2.624, 0.702, 15.507], [0.515, 2.517, 23.613], [5.438, 4.265, 21.799], [5.058, 2.57, 17.768], [2.618, 4.279, 19.361], [4.333, 6.018, 22.081], [0.19, 4.265, 21.801], [5.778, 6.022, 23.604], [2.59, 6.335, 16.055], [9.126, 2.536, 19.934], [2.922, 7.77, 21.6], [5.437, 0.771, 21.799], [4.321, 2.519, 22.091], [1.454, 2.529, 19.671], [2.763, 0.801, 19.448], [3.984, 5.963, 19.975], [5.779, 9.516, 23.605], [3.502, 9.5, 15.847], [5.448, 7.769, 21.787], [9.499, 0.734, 18.099], [6.916, 0.77, 23.183], [6.288, 4.016, 18.75], [4.333, 9.519, 22.083], [0.221, 9.591, 18.331], [2.959, 2.52, 23.572], [2.768, 7.804, 19.439], [8.16, 4.258, 21.595], [8.062, 4.505, 19.56], [0.526, 6.021, 23.608], [4.003, 4.5, 17.789], [2.967, 9.52, 23.555], [4.037, 2.561, 19.714], [0.189, 0.772, 21.8], [2.908, 0.781, 21.605], [5.464, 5.922, 18.5], [4.326, 4.449, 14.728], [1.664, 4.264, 23.19], [8.21, 2.519, 23.563], [4.484, 7.78, 18.17], [0.2, 7.768, 21.791], [6.965, 1.625, 18.024], [8.173, 7.77, 21.59], [8.07, 0.668, 19.453], [2.712, 4.277, 15.839], [9.235, 8.29, 17.736], [0.525, 9.515, 23.607], [6.276, 3.297, 16.094], [7.29, 6.583, 17.736], [4.855, 7.062, 14.345], [8.59, 7.039, 16.411], [0.677, 0.822, 14.999], [6.565, 5.239, 14.047], [3.337, 1.382, 13.801], [3.468, 2.361, 16.399], [5.158, 9.488, 18.485], [0.24, 0.572, 11.26], [4.384, 0.598, 18.052], [4.424, 5.614, 13.658], [7.88, 2.832, 16.78], [3.288, 7.858, 15.08], [9.505, 2.372, 16.069], [5.846, 4.174, 14.865], [1.064, 6.491, 17.207], [0.472, 7.416, 11.959], [7.494, 7.565, 15.094], [1.508, 0.74, 17.744], [6.866, 9.456, 19.114]]}, "structure_after_r2SCAN": {"cell_angstrom": [10.5, 10.5, 29.0], "elements": "O Si O O O O Si O O O Si O O O Si O O Si O Si O Si O O O Si O Si Si O Si Si O O O O Si O O O O O Si O O O O O Si Si Si Si O O O O O O O O Si O O Si Si Si O O Si O Si O Hf O O O Hf Hf Hf O O O Hf Hf O O O Hf Hf O O Hf O O O O Hf O O Hf Hf Hf O O O O O O Hf O Hf O O O O O Hf O Hf Hf O Hf O Hf O O O O O O Hf O Hf O O O O O Hf Hf O O O O O Ga O O O O Ga Ga O Be Ga Ga O Be Ga O O O O", "tags": "1010111101100101101110101000101111011100001000010010101001000001011011002222222111221221121211111221122211222111212121212121212122112212121112111111111111111111111", "positions_angstrom": [[8.214, 1.085, 14.247], [9.276, 6.598, 9.104], [2.099, 9.557, 11.33], [2.996, 5.014, 5.387], [9.468, 0.334, 10.057], [4.696, 8.818, 11.402], [-0.019, 4.381, 13.244], [0.027, 10.141, 12.666], [1.563, 6.036, 7.118], [8.966, 6.292, 10.661], [1.109, 8.939, 12.513], [9.256, 2.443, 7.671], [2.486, 1.594, 9.111], [6.489, 9.961, 13.041], [8.118, 1.306, 7.56], [7.113, 9.564, 10.55], [3.6, 5.863, 12.099], [5.619, 5.34, 8.658], [4.128, 0.819, 11.465], [3.624, 9.893, 10.835], [9.794, 2.907, 13.307], [3.418, 9.474, 7.641], [4.388, 3.378, 12.064], [8.483, 7.932, 8.585], [5.747, 1.836, 13.48], [4.455, 5.193, 6.089], [5.246, 6.572, 5.727], [1.819, 4.564, 6.454], [7.053, 0.961, 13.108], [4.248, 5.209, 7.747], [4.303, 1.901, 12.675], [1.774, 2.888, 9.885], [9.793, 6.626, 16.153], [0.533, 4.888, 11.777], [0.328, 7.123, 9.05], [6.682, 7.529, 12.444], [6.257, 8.949, 11.79], [2.838, 4.07, 10.156], [0.644, 3.569, 8.958], [4.739, 2.2, 7.804], [10.146, 8.079, 6.676], [4.772, 8.794, 7.065], [10.047, 6.23, 11.866], [6.522, 4.073, 8.138], [7.016, 1.912, 6.526], [3.622, 9.763, 9.243], [6.17, 6.789, 8.185], [7.641, 1.377, 11.653], [5.922, 2.996, 7.047], [5.887, 7.631, 6.812], [7.88, 0.495, 10.292], [8.675, 8.676, 7.16], [1.085, 4.375, 14.417], [8.685, 10.321, 7.208], [1.188, 2.199, 11.224], [0.257, 4.085, 6.351], [2.465, 3.141, 6.975], [1.898, 8.664, 13.857], [2.119, 8.528, 7.494], [7.323, 1.287, 8.975], [10.026, 3.853, 7.804], [3.101, 0.407, 6.908], [5.366, 3.873, 5.787], [6.32, 7.194, 14.005], [0.922, 7.451, 7.557], [9.581, 1.907, 14.573], [9.423, 5.663, 13.296], [9.201, 5.213, 8.205], [3.986, 4.653, 11.135], [5.242, 5.163, 10.206], [3.167, 1.871, 7.656], [7.318, 8.254, 6.322], [9.082, 3.117, 21.937], [7.728, 10.121, 23.398], [2.477, 6.617, 23.408], [7.727, 6.616, 23.399], [9.095, 6.616, 21.93], [6.426, 4.864, 23.036], [9.095, 10.118, 21.929], [8.888, 6.663, 19.79], [3.602, 10.111, 19.841], [8.873, 10.049, 19.821], [1.18, 8.367, 23.037], [6.432, 8.368, 23.029], [1.244, 6.646, 18.863], [7.669, 1.381, 21.447], [5.278, 3.119, 23.465], [-0.32, 3.091, 17.989], [7.659, 8.257, 19.282], [2.419, 4.859, 21.456], [1.066, 4.478, 17.418], [1.173, 1.369, 23.044], [8.557, 4.406, 17.675], [1.117, 10.126, 19.69], [6.26, 6.802, 19.933], [1.208, 8.812, 17.553], [2.388, 1.122, 15.505], [0.025, 3.117, 23.467], [4.948, 4.865, 21.652], [4.694, 3.105, 17.679], [2.19, 4.841, 19.222], [3.843, 6.617, 21.935], [-0.301, 4.865, 21.654], [5.287, 6.622, 23.457], [2.328, 6.82, 15.983], [8.679, 3.133, 19.79], [2.432, 8.369, 21.453], [4.947, 1.371, 21.653], [3.831, 3.118, 21.944], [1.007, 3.1, 19.555], [2.326, 1.375, 19.328], [3.536, 6.536, 19.838], [5.288, 10.116, 23.459], [3.363, 9.945, 15.866], [4.958, 8.369, 21.641], [9.102, 1.294, 17.982], [6.426, 1.37, 23.036], [5.871, 4.552, 18.708], [3.842, 10.119, 21.937], [-0.193, 10.144, 18.179], [2.469, 3.12, 23.425], [2.349, 8.371, 19.289], [7.67, 4.858, 21.448], [7.675, 5.077, 19.368], [0.036, 6.621, 23.461], [3.63, 5.017, 17.685], [2.476, 10.12, 23.409], [3.59, 3.127, 19.613], [-0.301, 1.372, 21.654], [2.418, 1.381, 21.458], [5.06, 6.458, 18.403], [4.007, 4.97, 14.593], [1.174, 4.864, 23.044], [7.719, 3.119, 23.416], [4.102, 8.304, 18.047], [-0.29, 8.368, 21.644], [6.58, 2.156, 17.886], [7.682, 8.369, 21.443], [7.65, 1.226, 19.308], [2.42, 4.758, 15.756], [8.838, 8.812, 17.622], [0.035, 10.114, 23.46], [5.869, 3.715, 16.006], [6.966, 6.991, 17.652], [4.624, 7.454, 14.184], [8.263, 7.517, 16.323], [0.424, 1.137, 15.03], [6.486, 5.622, 14.265], [3.15, 1.617, 13.784], [3.137, 2.878, 16.282], [4.718, 10.037, 18.29], [0.203, 0.741, 11.27], [3.96, 1.168, 17.938], [4.026, 6.091, 13.488], [7.528, 3.291, 16.576], [3.163, 8.31, 15.075], [9.171, 2.819, 15.893], [5.5, 4.655, 14.83], [0.756, 7.069, 17.019], [0.348, 7.609, 11.992], [7.156, 8.089, 15.046], [1.125, 1.309, 17.637], [6.427, 10.022, 18.946]]}, "run_times": ["melt and quench of 2 cells with the learned potential PET-MAD, 64 runs (163 atoms): 2,956 to 6,486 s each on 4 vCPUs (AMD EPYC).", "r²SCAN relaxation, 128 runs (163 atoms): 114 to 1,093 s each on 16 vCPUs (AMD EPYC, Intel Xeon).", "HSE06 single point, 4 runs (163 atoms): 380 to 1,127 s each on 16 vCPUs (AMD EPYC, Intel Xeon)."]}